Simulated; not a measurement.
{"formula": "Ba3Br5Cl", "space_group": "C2/c", "property": "refractive index and optical absorption", "method": {"name": "r²SCAN+rVV10 by independent particles, moved to HSE06's gap, without excitons, local fields, phonons or spin–orbit coupling", "program": "dft", "known_error": "In our tests on 54 crystals with direct gaps over 1.2 eV, it missed the refractive index measured below the gap by 3% on average, while Abbe numbers were about a quarter too high, and absorption near the edge was often only half the measured."}, "notes": ["The onsets rest on HSE06's gap, which is too narrow in such halides, and leave out excitons, which lower a real edge and so take back part of that error. In our tests on five, that gap lay from 1.5 eV under the measured edge of absorption to 0.3 above it.", "Coordinates of k are in the reciprocal axes of the conventional cell.", "The remaining notes are on the crystal's structure and ground state.", "The gap of a halide in r²SCAN+rVV10 is typically 25 to 35% too narrow, by our tests."], "structure": {"cell": {"a": 17.001, "b": 7.606, "c": 10.761, "beta": 108.47}, "sites": [["Ba", "4a", 0, 0, 0], ["Ba", "8f", 0.1628, 0.4912, 0.3312], ["Br", "4e", 0, 0.7483, 0.25], ["Br", "8f", 0.166, 0.2514, 0.5838], ["Br", "8f", 0.1674, 0.2468, 0.0828], ["Cl", "4e", 0, 0.2446, 0.25]], "relaxed_in": "r²SCAN+rVV10", "starting_structure": "a calculated one from the Alexandria database"}, "values": {"refractive_index_at_long_wavelengths": 1.77, "electronic_permittivity": 3.15, "refractive_index_at_589_nm": 1.8, "birefringence_at_long_wavelengths": 0.0, "birefringence_at_589_nm": 0.0, "abbe_number": 37, "onset_of_direct_absorption_at_1_per_μm_eV": 6.16, "onset_above_band_gap_eV": 0.32, "onset_of_direct_absorption_at_10_per_μm_eV": 6.51, "direct_absorption_at_589_nm_per_μm": 0, "efficiency_of_an_ideal_solar_cell_0.5_μm_thick_by_direct_absorption_percent": 0.0}, "ground_state": {"method": "r²SCAN+rVV10", "program": "dft", "energy_above_hull_meV_per_atom": 41, "magnetic_order": "none"}, "notes_on_the_results": {"notes": ["Every transition is moved up by 0.74 eV, which makes the least direct gap 5.90 eV, as in HSE06. The band gap in HSE06 is 5.84 eV, and without phonons nothing is absorbed between the two.", "The transition across r²SCAN+rVV10's least direct gap, at the zone-boundary point k = (1, 0, 0), is forbidden or nearly so: its Kane energy 2|p|²/m is under 0.01 eV. The first transition at that point whose mean Kane energy is 1 eV or more lies 1.23 eV higher.", "Some polarisation reaches 1 per μm at 6.10 eV, and at 6.20 eV all of them do, a spread of 0.11 eV. The first polarisation lies along b and the last at 20° from a, 90° apart.", "Up to 13 eV, the mean ε₂, smoothed by 0.1 eV, has peaks of 7.4 at 7.7 eV and 4.2 at 9.8 eV."]}, "run_times": {"this_property": ["HSE06 single point with band energies (18 atoms, 12 k-points, bands at 5 k-points): 23 s on 32 vCPUs (Intel Xeon).", "r²SCAN+rVV10 single point with independent-particle optics (18 atoms, 30 k-points, 214 bands, k·p interpolation between the k-points): 2.3 min on 16 vCPUs (Intel Xeon).", "r²SCAN+rVV10 single point with independent-particle optics (18 atoms, 30 k-points, 1 k-point for the optics, 90 empty bands): 45 s on 16 vCPUs (Intel Xeon).", "Together these used 61 vCPU-minutes."]}}